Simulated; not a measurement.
{"formula": "YOF", "space_group": "R-3m", "property": "effective masses", "method": {"name": "r²SCAN without spin–orbit coupling or phonons, as the bare bands' conductivity masses, averaged over each edge's carriers at 300 K", "program": "The DFT code and BoltzTraP2 26.3.1", "known_error": "In our tests against HSE06 with spin–orbit coupling, r²SCAN's mean masses were 8% off for the electrons of 12 semiconductors and 13% off for the holes of nine, which were mostly too light."}, "notes": ["A carrier's mass is the harmonic mean over directions.", "The distance to the next band is the least at one k-point, among the states within 0.1 eV of the edge.", "Values are capped at 50 mₑ. A heavier mass is only rough, and the interpolation's noise can make it far too light.", "Coordinates of k are in the reciprocal axes of the conventional cell.", "The remaining notes are on the crystal's structure and ground state.", "The gap in r²SCAN is typically 20 to 30% too narrow, by our tests."], "structure": {"cell": {"a": 3.797, "c": 18.904}, "sites": [["Y", "6c", 0, 0, 0.2415], ["O", "6c", 0, 0, 0.1213], ["F", "6c", 0, 0, 0.3695]], "relaxed_in": "r²SCAN", "starting_structure": "a measured one from the Crystallography Open Database"}, "values": {"electron_mass_mₑ": 1.4, "electron_masses_by_direction_mₑ": {"in the ab plane": 0.92, "along c": "over 50"}, "electron_density_of_states_mass_mₑ": 5.3, "effective_density_of_conduction_states_at_300_K_per_cm3": 3e+20, "conduction_bottom_at": "near k = (0.33, 0.33, 0)", "distance_to_the_next_conduction_band_eV": 1.51, "hole_mass_mₑ": 2.9, "hole_masses_by_direction_mₑ": {"in the ab plane": 1.9, "along c": "over 50"}, "hole_density_of_states_mass_mₑ": 8.7, "effective_density_of_valence_states_at_300_K_per_cm3": 6.4e+20, "valence_top_at": "near k = (0.33, 0.33, 0)", "distance_to_the_next_valence_band_eV": 0.36}, "ground_state": {"method": "r²SCAN", "program": "dft", "energy_above_hull_meV_per_atom": 0, "magnetic_order": "none"}, "notes_on_the_results": {"notes": ["Electrons, whose edge lies at a point near k = (0.33, 0.33, 0): 0.92 mₑ in the ab plane and 200 along c, with a harmonic mean of 1.38. Their density-of-states mass, with all bands and valleys, is 5.28 mₑ. At the edge's own wavevector, the next band lies 1.78 eV higher. Among the states within 0.1 eV of the edge, that vertical distance falls to about 1.51 eV.", "Holes, whose edge lies at a point near k = (0.33, 0.33, 0): 1.95 mₑ in the ab plane and 280 along c, with a harmonic mean of 2.91. Their density-of-states mass, with all bands and valleys, is 8.70 mₑ. At the edge's own wavevector, the next band lies 0.63 eV lower. Among the states within 0.1 eV of the edge, that vertical distance falls to about 0.36 eV."]}, "run_times": {"this_property": ["r²SCAN single point with band energies, 6 runs (6 atoms, 108 k-points): from 3 s (bands at 2 k-points) to 12 s (bands at 320 k-points) on 4 vCPUs, summing to 50 s.", "BoltzTraP2, band interpolation and Boltzmann transport (6 atoms, 3 bands, 551 irreducible k-points): 10 s on 4 vCPUs (AMD EPYC).", "Together these used 4.0 vCPU-minutes."]}}